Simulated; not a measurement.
{"formula": "Sr4Ta2O9", "space_group": "P6_3/m", "property": "Seebeck coefficient against doping and temperature", "of": {"carriers": "electrons"}, "method": {"name": "Boltzmann equation at a constant relaxation time, on HSE06's bands with spin–orbit coupling, as our own script fitted them to its levels and r²SCAN's", "program": "The DFT code and BoltzTraP2 26.3.1", "known_error": "In our only tests with gaps over 1 eV in r²SCAN, on three oxides and TiCoSb, whose gaps reach 2.2 eV, it fell short of all 14 measured coefficients, typically by a third. Our checks add no k-points between the lines that a note describes, so a value can occasionally be off by several times what they show, above all where many bands cross near an edge, as in a supercell."}, "notes": ["Each mass is that of one parabolic band with as many electrons and the same conductivity or Seebeck coefficient.", "The values without an axis are for grains of all orientations side by side.", "While one sign of carrier conducts, the coefficient depends on how the relaxation time changes with energy, and not on its length. The second set of values has scattering in proportion to the density of states, which in doped crystals missed measurements by more, nearly always falling short, and sometimes had the wrong sign.", "The highest power factor is sought among the dopings of 10¹⁷ to 10²¹ per cm³ that give the coefficient the carriers' own sign, and leave the Fermi level within 0.5 eV of the gap.", "Doping only moves the Fermi level in the static crystal's bands, which is crude at 10²¹ per cm³. Phonon drag and polarons are left out, and whether the crystal can be so doped or so heated isn't calculated.", "The remaining notes are on the crystal's structure and ground state.", "In a wide-gap oxide of Ti, V, Nb, Ta, Mo or W, the gap in r²SCAN is typically 0 to 15% below the measured edge of absorption, by our tests."], "values": {"net_doping_per_cm3": [1e+18, 1e+19, 1e+20, 1e+21], "seebeck_coefficient_microvolt_per_K": {"300 K": [-467, -272, -107, -27], "600 K": [-572, -375, -191, -65], "900 K": [-646, -448, -257, -101]}, "seebeck_coefficient_with_scattering_by_density_of_states_microvolt_per_K": {"300 K": [-409, -215, -49, 47], "600 K": [-500, -303, -115, 28], "900 K": [-570, -372, -179, -21]}, "seebeck_coefficient_by_axis_microvolt_per_K": {"a": {"300 K": [-470, -276, -111, -30], "600 K": [-577, -380, -196, -67], "900 K": [-650, -452, -260, -99]}, "c": {"300 K": [-456, -261, null, null], "600 K": [null, null, null, null], "900 K": [null, null, null, null]}}, "conductivity_over_relaxation_time_1e18_per_ohm_m_s": {"300 K": [0.03, 0.3, 2.5, 9.2], "600 K": [0.02, 0.2, 1.7, 7.8], "900 K": [0.012, 0.12, 1.1, 6.3]}, "conductivity_over_relaxation_time_by_axis_1e18_per_ohm_m_s": {"a": {"300 K": [0.035, 0.34, 3.0, 12], "600 K": [0.024, 0.24, 2.1, 10], "900 K": [0.015, 0.15, 1.4, 8.0]}, "c": {"300 K": [0.021, 0.21, null, null], "600 K": [null, null, null, null], "900 K": [null, null, null, null]}}, "fermi_level_above_the_conduction_band_bottom_eV": {"300 K": [-0.08, -0.01, 0.08, 0.24], "600 K": [-0.23, -0.1, 0.03, 0.21], "900 K": [-0.42, -0.24, -0.05, 0.17]}, "conductivity_mass_in_electron_masses": {"300 K": [0.93, 0.95, 1.1, 3.0], "600 K": [1.4, 1.4, 1.6, 3.6], "900 K": [2.3, 2.3, 2.6, 4.5]}, "seebeck_mass_in_electron_masses": {"300 K": [0.81, 0.81, 0.84, 0.89], "600 K": [0.92, 0.92, 0.95, 1.1], "900 K": [1.1, 1.1, 1.1, 1.2]}, "highest_power_factor_over_relaxation_time_1e10_W_per_m_K2_s": {"300 K": 3.1, "600 K": 6.4, "900 K": 8.6}, "doping_at_that_power_factor_per_cm3": {"300 K": 5e+19, "600 K": 1e+20, "900 K": 3e+20}, "seebeck_coefficient_at_that_power_factor_microvolt_per_K": {"300 K": -152, "600 K": -166, "900 K": -177}, "gap_of_these_bands_eV": 5.89}, "structure": {"cell": {"a": 5.885, "c": 15.69}, "sites": [["Sr", "2a", 0, 0, 0.25], ["Sr", "2b", 0, 0, 0], ["Sr", "4f", "1/3", "2/3", 0.1375], ["Ta", "4f", "1/3", "2/3", 0.6548], ["O", "6h", 0.4495, 0.04, 0.25], ["O", "12i", 0.0823, 0.3506, 0.6029]], "relaxed_in": "r²SCAN", "starting_structure": "a calculated one from the Alexandria database"}, "ground_state": {"method": "r²SCAN", "program": "dft", "energy_above_hull_meV_per_atom": 7, "magnetic_order": "none"}, "notes_on_the_results": {"notes": ["The bands are r²SCAN's, corrected by a fit to HSE06's own levels at 26 k-points. Near the edges the fit misses a point that is left out of it by about 6 meV, on average.", "The bands have a gap of 5.89 eV, against a gap of 4.85 eV in r²SCAN with spin–orbit coupling.", "The sums count the calculated bands' states within 1.2 eV of the band edges, with BoltzTraP2's limit on the Fermi function's argument (fd._FD_XMAX) set to 60. For the second set, our script finds the mean squared velocity at each energy in bins of 0.005 meV, on up to eight randomly shifted k-meshes.", "BoltzTraP2 interpolated the bands from 70 k-points that symmetry leaves distinct, and misses further points near the edges by about 3 meV. The crystal's lattice planes lie up to 15.7 Å apart, so each k-point near a band edge was put on a line of 12 across the zone, at right angles to those planes. As a check, the sums were repeated with lines of half as many, and with a Fourier series that is smoother from one line to the next, each time with other random shifts. That changes the given tables of Seebeck coefficients and conductivities by 4% or less, with a coefficient's size taken as at least 86 μV/K and at most 500. Any that it changes by over 5%, or doesn't give, is null, as is an axis's coefficient wherever its conductivity is. So is any mass or power factor that rests on one, or itself changes by over 10%, or whose best doping isn't settled.", "The remaining notes are on the crystal's structure and ground state.", "The crystal lies 7 meV per atom above another structure of this formula, one from Alexandria in space group P2_1/c."]}, "run_times": {"this_property": ["r²SCAN+SOC single point with band energies, 4 runs (30 atoms, 32 k-points): from 15 s (bands at 3 k-points) to 64 s (bands at 43 k-points) on 16 vCPUs (AMD EPYC), summing to 2.2 min.", "Gaussian-process model of a hybrid's correction to the bands, 3 runs: 1 s each on 4 vCPUs (AMD EPYC), summing to 3 s.", "HSE06+SOC single point with band energies, 4 runs (30 atoms, 18 k-points, light settings): from 1.8 min (bands at 2 k-points) to 3.0 min (bands at 6 k-points) on 32 vCPUs (AMD EPYC), summing to 11 min.", "r²SCAN+SOC single point with band energies (30 atoms, 32 k-points, bands at 52 k-points): 4.7 min on 16 vCPUs (Intel Xeon).", "BoltzTraP2, band interpolation and Boltzmann transport, 3 runs (30 atoms, 33 bands): from 20 s (40 irreducible k-points) to 24 s (70 irreducible k-points) on 4 vCPUs (AMD EPYC), summing to 68 s.", "Together these used 7.6 vCPU-hours."]}}